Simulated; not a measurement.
{"formula": "Sr3MnAs3", "space_group": "Pnma", "property": "lattice thermal conductivity", "of": {"temperature_K": 300}, "method": {"name": "the phonons' Boltzmann equation with three-phonon, four-phonon and isotope scattering but none by electrons or spins, and wave-like tunnelling between branches, on forces from r²SCAN+rVV10", "program": "The DFT code, phono3py 4.13 and FourPhonon 1.3, with our own scripts for the force constants", "known_error": "In our test on six metals, against the lattice's part in published calculations that have the electrons' scattering, three came within 15% and three were about 2 to 4 times too high, and four carbides and nitrides that we checked for their high values were 4 to 9 times too high."}, "notes": ["The crystal is taken as perfectly ordered, and any mixing of its elements on one kind of site, as in a solid solution, would usually lower the conductivity, and greatly if their masses differ widely.", "The conductivity is a mean over directions, for the perfect lattice as it is at 0 K, whether or not that survives to this temperature.", "The force constants were fitted to the forces in 50 randomly displaced supercells, without the long-range forces of Born charges, which need a gap.", "The forces are those of the ferromagnetic state that was calculated, at 0 K. Heat that the spins carry is left out, and so is their scattering of phonons. That scattering would lower the lattice's part, above all where the spins are disordered.", "The strongest bonds set the cubic forces' share, which says little of a loosely held atom.", "The carriers' medians are weighted by the heat that each mode carries, and that of the free path needn't be the product of the other two. These medians follow whichever modes still carry the heat, so more scattering can raise them.", "The carriers' speed along a direction is only its part that way, and the figures that name no direction are of the mean.", "Branches are counted from the lowest at each wavevector.", "The phonons' mesh has 195 wavevectors, and a listed mode's share of the heat is that of all its equivalent wavevectors together. The modes nearest Γ also stand for the longer waves that the mesh misses, so their shares, and those of the lowest frequencies, depend on the mesh.", "Tunnelling between branches is in the conductivity, and is left out of the shares of the heat and of the medians.", "An element's sites are numbered in the order in which the structure lists them.", "The heat capacity and the diffusivity too are the vibrations' alone.", "The supercells' electrons are smeared by 0.2 eV, which weakens any anomaly that comes from the Fermi surface.", "Wavevectors q are in the reciprocal axes of the conventional cell.", "The remaining notes are on the crystal's structure and ground state.", "r²SCAN+rVV10 can give a metal moments that are too large, or that the real one lacks, and can choose the wrong order."], "values": {"conductivity_W_per_m_K": 1.5, "conductivity_by_axis_W_per_m_K": {"a": 0.89, "b": 2.3, "c": 1.2}, "isotopically_pure_conductivity_W_per_m_K": 1.5, "conductivity_in_100_nm_grains_W_per_m_K": 1.2, "conductivity_by_axis_within_one_100_nm_grain_W_per_m_K": {"a": 0.74, "b": 1.9, "c": 0.94}, "frequency_below_which_heat_is_carried_in_100_nm_grains_cm-1": {"50%": 50, "90%": 104}, "percent_of_heat_by_the_lowest_three_branches_in_100_nm_grains": 41, "lattice_thermal_diffusivity_mm2_per_s": 1.0, "isochoric_heat_capacity_MJ_per_m3_K": 1.44, "heat_carriers": {"median_free_path_nm": 14, "median_speed_km_per_s": 1.9, "median_lifetime_ps": 7.9, "percent_of_heat_capacity_that_carries_half_the_heat": 1.4}, "heat_carriers_along_the_best_direction": {"median_speed_km_per_s": 1.5, "median_lifetime_ps": 6.4, "percent_of_heat_capacity_that_carries_half_the_heat": 1.4}, "heat_carriers_along_the_worst_direction": {"median_speed_km_per_s": 1.2, "median_lifetime_ps": 7.6, "percent_of_heat_capacity_that_carries_half_the_heat": 0.57}, "frequency_below_which_heat_is_carried_cm-1": {"50%": 43, "90%": 96}, "percent_of_heat_by_frequency_cm-1": {"0 to 20": 13, "20 to 40": 34, "40 to 60": 23, "60 to 80": 15, "80 to 100": 7, "100 to 120": 5, "over 120": 4}, "percent_of_heat_by_branch": {"1": 16, "2": 18, "3": 14, "4": 6, "5": 6, "6": 3, "7 to 84": 36}, "modes_that_carry_the_most_heat": [{"branch": 3, "at": "q = (0, 1/13, 0)", "equivalent_wavevectors": 2, "frequency_cm-1": 25, "speed_km_per_s": 4.3, "lifetime_ps": 38, "percent_of_heat": 4.6}, {"branch": 5, "at": "q = (0, 1/13, 1/3)", "equivalent_wavevectors": 4, "frequency_cm-1": 40, "speed_km_per_s": 3.6, "lifetime_ps": 13, "percent_of_heat": 2.5}, {"branch": 3, "at": "q = (1/5, 1/13, 0)", "equivalent_wavevectors": 4, "frequency_cm-1": 32, "speed_km_per_s": 3.9, "lifetime_ps": 14, "percent_of_heat": 2.5}, {"branch": 3, "at": "q = (0, 0, 1/3)", "equivalent_wavevectors": 2, "frequency_cm-1": 30, "speed_km_per_s": 3.4, "lifetime_ps": 20, "percent_of_heat": 2.4}, {"branch": 2, "at": "q = (1/5, 1/13, 1/3)", "equivalent_wavevectors": 8, "frequency_cm-1": 25, "speed_km_per_s": 2.2, "lifetime_ps": 17, "percent_of_heat": 2.0}, {"branch": 2, "at": "q = (0, 1/13, 0)", "equivalent_wavevectors": 2, "frequency_cm-1": 14, "speed_km_per_s": 2.5, "lifetime_ps": 41, "percent_of_heat": 1.7}, {"branch": 4, "at": "q = (1/5, 0, 1/3)", "equivalent_wavevectors": 4, "frequency_cm-1": 37, "speed_km_per_s": 2.9, "lifetime_ps": 12, "percent_of_heat": 1.6}, {"branch": 2, "at": "q = (1/5, 1/13, 0)", "equivalent_wavevectors": 4, "frequency_cm-1": 18, "speed_km_per_s": 2.3, "lifetime_ps": 25, "percent_of_heat": 1.5}], "heat_capacity_weighted_anharmonic_linewidth_percent_of_frequency": 1.6, "cubic_forces_at_classical_thermal_displacements_percent_of_harmonic": 20, "four_phonon_percent_of_heat_carrying_phonons_scattering": 7, "tunnelling_percent_of_conductivity": 11}, "structure": {"cell": {"a": 12.681, "b": 4.446, "c": 13.835}, "sites": [["Sr", "4c", 0.073, 0.25, 0.1058], ["Sr", "4c", 0.2769, 0.25, 0.2854], ["Sr", "4c", 0.3594, 0.25, 0.9913], ["Mn", "4c", 0.0527, 0.25, 0.7037], ["As", "4c", 0.0335, 0.25, 0.3434], ["As", "4c", 0.1003, 0.25, 0.8826], ["As", "4c", 0.234, 0.25, 0.6232]], "relaxed_in": "r²SCAN+rVV10", "starting_structure": "a calculated one from the Alexandria database"}, "ground_state": {"method": "r²SCAN+rVV10", "program": "dft", "energy_above_hull_meV_per_atom": 57, "magnetic_order": "ferromagnetic"}, "notes_on_the_results": {"notes": ["In r²SCAN+rVV10 the crystal has no gap, or one of under 0.1 eV. Heat that electrons carry, which is most of a good metal's, is left out, and so is their scattering of phonons. In our test, InAs, InSb and black phosphorus, whose calculated gaps are under 0.1 eV, came within 13% of their measured conductivities. Cu, TiC and θ-TaN came within 15% of the lattice's part in published calculations that have that scattering, but W was 4 times as high. Al was about 2 to 3.5 times as high as published even without it. TiN, HfN, TaC and NbC, which were checked for their high values, were 4 to 9 times as high as published lattice parts.", "The conductivity would be 8% higher without four-phonon scattering, and 2% lower in the relaxation-time approximation.", "Our own correction for the longest sound waves, which phono3py's mesh samples poorly, gives 11% of the conductivity.", "The grains' walls are taken to scatter every phonon. The conductivity in grains includes 0.17 W/(m K) of tunnelling, which was calculated again with the walls' scattering added to the modes' widths. The values by axis within one grain include tunnelling.", "Tunnelling isn't calculated again for the mean values without four-phonon scattering and with one isotope of each element, but is held at 0.17 W/(m K).", "By the fitted force constants, the lowest optical mode at Γ is 42 cm⁻¹, moving the atoms mostly along a, with 45% of its kinetic energy on Sr (20% on Sr1 and 20% on Sr2), 44% on As (20% on As2 and 15% on As3) and 10% on Mn; and the lowest mode of the waves that double the cell, at q = (0, 0, 1/2), is 26 cm⁻¹, moving the atoms mostly along a, with 48% of its kinetic energy on Sr (17% on Sr1 and 16% on Sr2) and 42% on As (16% on As2 and 14% on As3). Under 40 cm⁻¹ the fit can be off by tens of cm⁻¹, and can hide a weak instability. A mode can be low because its atoms are heavy, so these shares needn't show which atom is held most loosely.", "A separate calculation of its harmonic spectrum, by frozen waves, found no imaginary mode at its own wavevectors."]}, "run_times": {"this_property": ["Drawing of randomly displaced supercells: 1 s on 4 vCPUs (AMD EPYC).", "r²SCAN+rVV10 single point, 54 runs (spin-polarised): from 70 s (84 atoms, 2×2×2 k-mesh) to 10 min (140 atoms, 18 k-points) on 16 vCPUs, summing to 3.4 h.", "phono3py and FourPhonon, phonon Boltzmann transport with three-phonon scattering and randomly sampled four-phonon processes, after a fit of force constants to given forces (28 atoms, 195 three-phonon q-points): 8.3 min on 16 vCPUs (AMD EPYC).", "Together these used 56 vCPU-hours."]}}